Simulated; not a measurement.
{"formula": "YGa2Al", "space_group": "Cmcm", "property": "optical response and colour of a metal", "method": {"name": "r²SCAN", "program": "dft", "known_error": "In our tests on 21 metals, its reflectance near 633 nm missed the measured one by 4 percentage points in the median, but by 19 to 28 in copper, TiN and AuAl₂, and in an earlier test by 38 in VN."}, "notes": ["The spectrum is that of independent particles, without local fields or spin–orbit coupling. The free electrons' damping isn't calculated, but taken as 0.1 eV. The transitions between bands are smeared by 0.1 eV, and their lifetimes, which would smooth peaks and dips, are left out.", "A reflectance is a flat surface's at normal incidence, and the colour is that of its mirror reflection in daylight. They and ε are means over polarisations. The film is free-standing and has that mean ε, and the sunlight is AM1.5G. The sphere is far smaller than the wavelength, and a value for a range is a mean over photon energy. The dip is the lowest clear local minimum from 390 to 750 nm, and its place is only rough.", "The lowest plasmon is taken as the first energy at which ε₁ rises through zero with an ε₂ under 2, or under 5 if that zero is sharp. The strongest peak of energy loss can lie far higher. Over 8 eV ε₁ often grazes zero, so the plasmon can be many eV wide, and another zero could have counted. Its energy hasn't been tested against measurement."], "values": {"unscreened_plasma_energy_of_free_electrons_eV": 3.55, "least_unscreened_plasma_energy_over_polarisations_eV": 3.13, "polarisation_of_plasmon_and_onset": "along c", "lowest_plasmon_eV": 14.37, "interband_onset_eV": null, "reflectance_percent": {"450 nm": 60, "550 nm": 60, "633 nm": 62, "650 nm": 62}, "permittivity_at_633_nm": {"ε1": -2.0, "ε2": 32}, "dip_in_reflectance": {"wavelength_nm": 520, "reflectance_percent": 60}, "interband_ε2": {"0.5 eV": 51, "0.75 eV": 46, "1 eV": 49, "1.25 eV": 55, "1.5 eV": 40, "2 eV": 31, "3 eV": 24, "5 eV": 6.9}, "plasmonic_quality_−ε1/ε2_at_633_nm": 0.06, "colour_CIELAB": {"L*": 82, "a*": 1, "b*": 0, "C*": 1}, "sunlight_absorbed_by_an_opaque_piece_percent": 37, "daylight_through_a_10_nm_film_percent": 15, "width_of_hyperbolic_range_eV": 0.0, "absorption_of_a_small_sphere_in_water_um2_per_um3": {"400 to 700 nm": 9.5, "700 to 1350 nm": 3.3}, "mean_interband_ε2_from_800_to_2500_nm": 48}, "structure": {"cell": {"a": 4.215, "b": 10.968, "c": 6.675}, "sites": [["Y", "4c", 0, 0.0742, 0.25], ["Ga", "8f", 0, 0.3837, 0.0597], ["Al", "4c", 0, 0.7898, 0.25]], "relaxed_in": "r²SCAN", "starting_structure": "a calculated one from the Alexandria database"}, "ground_state": {"method": "r²SCAN", "program": "dft", "energy_above_hull_meV_per_atom": 77, "magnetic_order": "none"}, "notes_on_the_results": {"notes": ["The free electrons' plasma energy is 3.55 eV (3.1 along a, 3.5 along b and 4.0 along c). The plasmon is given for light polarised along c, where the crystal conducts best. That polarisation's ε₁ first rises through zero at 0.57 eV, but with an ε₂ of 56 that is too damped to count as a plasmon. The lowest zero that is sharp, or has little loss, is the plasmon at 14.37 eV.", "Up to 8 eV, the mean ε₂ of the transitions between bands has a local peak of 56 at 1.2 eV. For light polarised along c, the ε₂ of the transitions between bands is already over 1 at 0.3 eV, the lowest energy that is looked at, so no onset is given. A clear window, in which it stays under 1 just above the plasmon, is looked for only where the plasmon lies under 5 eV.", "At 633 nm, by axis, ε is 4.1 + 27i along a, −5.9 + 38i along b and −4.2 + 32i along c. Depending on the polarisation, it reflects 56% along a, 66% along b and 63% along c, a contrast of 10 points.", "The absorption of a small sphere of it in water has no strong, clear peak between 0.5 and 5 eV, but rises to 62 μm² per μm³ by 5 eV. The sphere's plasmon needs ε₁ near −3.5 and a small ε₂.", "From 1.30 eV to 3.02 eV, ε₁ is negative for one polarisation and positive for another, and that is the widest of several such stretches. But to count as hyperbolic it has to be larger in size than ε₂ in both, and no such range is 0.05 eV wide. Within that stretch it comes nearest at 1.96 eV, where ε is 4.1 + 27i along a, −5.9 + 38i along b and −4.2 + 32i along c."]}, "run_times": {"this_property": ["r²SCAN single point with independent-particle optics (8 atoms, 384 k-points, 97 bands, k·p interpolation between the k-points): 2.3 min on 4 vCPUs (Intel Xeon)."]}}